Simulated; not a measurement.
{"reaction": "[Pb(H₂O)₆]²⁺ + CH₂N₅⁻ ⇌ [Pb(CH₂N₅)(H₂O)₄]⁺ + 2 H₂O", "what": "Binding of CH₂N₅⁻, to give Pb(II) with 1 × 5-aminotetrazolate, at a net charge of +1", "ligand": {"name": "5-aminotetrazolate", "as_a_neutral_molecule": "CH₃N₅", "SMILES_without_its_movable_protons,_and_with_its_donors_numbered": "Nc1[n-:1][n:2][n:3][n:4]1"}, "about": "An equilibrium in water at 25 °C and infinite dilution, of the sort that decides what wet etches, cleans and polishes dissolve and keep in solution. A complex here has one central atom, and is given in its lowest form found, with whatever number of bound waters that has. Ions and ligands are crossed to fill series, so many of these species would really precipitate, polymerise or react further, or form too slowly to be seen, and none of that is considered.", "series": ["Binding of CH₂N₅⁻, to give M(II) with 1 × 5-aminotetrazolate, at a net charge of +1", "Binding of L, with a charge of −1, to give Pb(II) with 1 × L, at a net charge of +1", "Binding of CH₂N₅⁻, to give Pb(II) with n × 5-aminotetrazolate, at a net charge of +2 − n"], "method": {"solvent": "There are two models of the water, both inside a continuum. The fuller one gives each solute 12 explicit outer waters, beyond any that are bound to its centre. The other has no outer waters. The continuum has no hydrogen bonds, and hydrates small or highly charged ions too weakly, so without outer waters a reaction that neutralises charge is often too favourable by many powers of ten.", "structures": "The learned potential OrbMol-v2, with a cheap continuum and corrections from DFT, searched the number of bound waters, the donors, the protons' places, the shape and the conformation. The lowest forms were then relaxed in B3LYP-D4 by PySCF, in C-PCM water with SMD's radii, with def2-SVP on H to F, def2-TZVP on heavier atoms (less the main groups' f functions), and diffuse functions on N, chalcogens and halogens. They were ranked by their free energy in ωB97M-V, the main method, less 8 kJ/mol for each bound water, which is our estimate of its gain from outer waters. The lowest was given outer waters, as were any close second and any likely form with one or two more bound waters, which may last only among outer ones. The lowest of those was then taken, by that method and the potential's vibrations, or by DFT's own where those were in doubt. It's used in every method. The model with no outer waters uses the form from which that cluster was begun, which needn't be its own lowest. Except under its clusters, a species is described below as it is with no outer waters.", "outer_waters": "The learned potential searched about 250 arrangements of the outer waters on that form, and B3LYP-D4 relaxed the whole of the likeliest cluster in which the solute keeps its protons and ligands. Its vibrations are from one-sided differences of DFT's forces, less the potential's estimate of their anharmonic error. A solute X has the chemical potential of X(H₂O)₁₂, less that of (H₂O)₁₂ at a twelfth of the liquid's concentration. One minimum so stands for the liquid's many arrangements. Bound waters may come off as it relaxes, which leaves more than 12 outer ones, and those further ones are subtracted at water's own chemical potential. The solute's conformation isn't searched again among the waters, so it may keep an inner hydrogen bond that they would really open. A free ligand, or an ion with only water's ligands, usually has the mean of two or three independent searches. Any CCSD(T) value with outer waters is ωB97M-V's, plus what CCSD(T) changes in the reaction without them, in which each proton is for this counted as H₃O⁺ less H₂O. There is none if a species has another form among the waters.", "free_energies": "All methods share the terms for nuclear motion: a rigid rotor with B3LYP-D4's unscaled harmonic vibrations, from differences of its forces, with Grimme's free-rotor entropy for modes under about 100 cm⁻¹. Small imaginary wavenumbers, which waters' nearly free turns often give, count as real. The terms include the spin's multiplicity and the symmetry number, which for a complex and its clusters is that of its donors on the nearest ideal polyhedron, halved if it's chiral and its ligand isn't. A linear complex has the whole molecule's, if that is larger. Other forms, conformers and orbital degeneracy aren't counted. Solutes are at 1 mol/L, and water is the pure liquid.", "energies": "Final energies are single points by PySCF, in the def2-TZVPD basis with density fitting, in SMD's continuum of water at 25 °C, with SMD18's radii for Br and I and at least 2 Å for each metal. Elements past Kr have def2's scalar-relativistic core potentials, and there is no other relativity, no spin–orbit coupling and no counterpoise correction. The second continuum is C-PCM, with 1.2 times the van der Waals radii (1.32 Å for H, and at least 2.4 Å for metals) and no surface tensions. The values in a vacuum are on the same structures. There most ions with two or more negative charges don't bind their last electrons, which only the basis holds in. CCSD(T) is a composite estimate of its basis limit in a vacuum, with ωB97M-V's solvation energy added: Hartree–Fock in quadruple zeta, MP2's correlation extrapolated from triple and quadruple zeta (both by PySCF), and Psi4's DLPNO-CCSD(T) less its local MP2 in triple zeta, with its normal cut-offs, but for a tight one on pairs and looser ones on triples. The bases are jun-cc-pV(n+d)Z for H, B to F and Al to Cl, cc-pwCVnZ for the d block, and aug-cc-pwCVnZ less its highest diffuse shell for the heavier p block, with core potentials from Cu on. The d block's outer cores and the heavier p block's d shells are correlated, and other cores are frozen. On 14 small reactions of ours, the local approximation was 0.014 eV (0.6% of their mean size) from canonical CCSD(T) on average, and at most 0.04 eV (3%), and bound every complex a little too weakly.", "water": "With outer waters, a water molecule's chemical potential is the step from (H₂O)₁₂ to (H₂O)₁₃, by the means of about 16 searches of each. Without them, it's that of one molecule in the continuum, at 55.34 mol/L.", "properties": "Charges, spins and Wiberg's bond orders are of ωB97M-V's orbitals in SMD, in intrinsic atomic orbitals that are built on the free atoms' Hartree–Fock orbitals. The frontier levels are that calculation's too, where the lowest empty one is often a diffuse state, and the dipole is about the centre of mass.", "tests": "Of 464 species that were searched again with twice the starts, 13 came out over 14 kJ/mol lower with outer waters, which is 2.5 powers of ten in a constant, and 13 as much higher. The largest fall was 25 kJ/mol. Of 925 searches of outer waters on ions that had several, 1 ended over 25 kJ/mol above their middle one, or the lower of two. Such a stray is left out, but wouldn't be noticed in a complex with a ligand, which nearly always has only one. In 189 reactions with no outer waters, ωB97M-V/def2-QZVPPD was 2.9 kJ/mol from the main method on average (4.2% of their free energies' mean size). In 189 reactions with no outer waters, ωB97M-V by Psi4 was 0.9 kJ/mol from the main method on average (1.3% of their free energies' mean size).", "runs": "The runs below include those on rival forms, whose warnings needn't apply to the forms that are used."}, "free_energy's_parts_kJ_per_mol": {"ωB97M-V energy in a vacuum": -835.4, "ωB97M-V SMD solvation": 797.4, "B3LYP-D4 nuclear motion, with spin and symmetry": 8.3, "total with no outer waters": -29.6, "ωB97M-V change to the model with outer waters": 17.3, "total with 12 outer waters": -12.4}, "species": [{"species": "[Pb(H₂O)₆]²⁺", "spin": "singlet", "coordination_number": 6, "shape": "distorted pentagonal pyramidal", "bonds_to_the_centre": [{"donor": "H₂O", "B3LYP-D4_lengths_Å": [2.496, 2.624, 2.641, 2.651, 2.682, 2.748], "ωB97M-V_bond_orders": [0.26, 0.2, 0.2, 0.19, 0.18, 0.15]}], "ωB97M-V_charges_e": {"Pb": 1.35, "H₂O, on average": 0.11}, "most_positive_proton": {"on": "O", "ωB97M-V_charge_e": 0.43, "B3LYP-D4_bond_length_Å": 0.972}, "ωB97M-V_levels_eV": {"highest filled": -10.929, "lowest empty": 0.47}, "ωB97M-V_dipole_D": 7.43, "ωB97M-V_SMD_solvation_energy_kJ_per_mol": -942.1, "CCSD_T1_diagnostic": 0.0107, "B3LYP-D4_zero_point_energy_kJ_per_mol": 370.8, "symmetry_number": 5, "searched": {"relaxations by the learned potential": 264, "constitutions ranked by DFT": 13, "forms that DFT began to relax": 8}, "other_forms": [{"form": "[Pb(H₂O)₅]²⁺", "spin": "singlet", "shape": "square pyramidal", "donors": {"H₂O": 5}}, {"form": "[Pb(H₂O)₄]²⁺", "spin": "singlet", "shape": "seesaw", "donors": {"H₂O": 4}}, {"form": "[Pb(H₂O)₃]²⁺", "spin": "singlet", "shape": "trigonal pyramidal", "donors": {"H₂O": 3}}], "forms_compared_with_outer_waters": {"about": "Each is from its own search, and as DFT left it. Their free energies are by ωB97M-V and the learned potential's vibrations, and are unsure by about 10 kJ/mol. ", "forms": [{"form": "[Pb(H₂O)₆]²⁺", "spin": "singlet", "shape": "pentagonal pyramidal", "donors": {"H₂O": 6}, "free_energy_kJ_per_mol": 0}, {"form": "[Pb(H₂O)₅]²⁺", "spin": "singlet", "shape": "square pyramidal", "donors": {"H₂O": 5}, "free_energy_kJ_per_mol": 2}, {"form": "[Pb(H₂O)₇]²⁺", "spin": "singlet", "shape": "pentagonal bipyramidal", "donors": {"H₂O": 7}, "free_energy_kJ_per_mol": 9}]}, "its_clusters_with_outer_waters": [{"hydrogen_bonds_given_to_the_outer_waters": 11, "hydrogen_bonds_taken_from_them": 6, "ωB97M-V_charge_on_them_e": 0.38, "B3LYP-D4_bonds_to_the_centre_Å": {"H₂O": [2.484, 2.65, 2.679, 2.708, 2.711, 2.745]}, "ωB97M-V_chemical_potential_less_that_with_no_outer_waters_kJ_per_mol": 3.3}, {"its_form_in_this_cluster": {"form": "[Pb(H₂O)₅]²⁺", "spin": "singlet", "shape": "square pyramidal", "donors": {"H₂O": 5}}, "hydrogen_bonds_given_to_the_outer_waters": 10, "hydrogen_bonds_taken_from_them": 4, "ωB97M-V_charge_on_them_e": 0.47, "B3LYP-D4_bonds_to_the_centre_Å": {"H₂O": [2.477, 2.546, 2.612, 2.627, 2.678]}, "ωB97M-V_chemical_potential_less_that_with_no_outer_waters_kJ_per_mol": 5.2}]}, {"species": "CH₂N₅⁻", "spin": "singlet", "most_positive_proton": {"on": "N", "ωB97M-V_charge_e": 0.323, "B3LYP-D4_bond_length_Å": 1.018}, "ωB97M-V_most_negative_donor's_charge_e": -0.46, "ωB97M-V_levels_eV": {"highest filled": -8.246, "lowest empty": 1.527}, "ωB97M-V_dipole_D": 6.86, "ωB97M-V_SMD_solvation_energy_kJ_per_mol": -283.6, "CCSD_T1_diagnostic": 0.0136, "B3LYP-D4_zero_point_energy_kJ_per_mol": 131.9, "symmetry_number": 1, "searched": {"relaxations by the learned potential": 176, "constitutions ranked by DFT": 1, "forms that DFT began to relax": 3}, "its_clusters_with_outer_waters": [{"hydrogen_bonds_given_to_the_outer_waters": 1, "hydrogen_bonds_taken_from_them": 5, "ωB97M-V_charge_on_them_e": -0.41, "ωB97M-V_chemical_potential_less_that_with_no_outer_waters_kJ_per_mol": 4.0}, {"hydrogen_bonds_given_to_the_outer_waters": 1, "hydrogen_bonds_taken_from_them": 6, "ωB97M-V_charge_on_them_e": -0.39, "ωB97M-V_chemical_potential_less_that_with_no_outer_waters_kJ_per_mol": 0.6}, {"hydrogen_bonds_given_to_the_outer_waters": 2, "hydrogen_bonds_taken_from_them": 6, "ωB97M-V_charge_on_them_e": -0.38, "ωB97M-V_chemical_potential_less_that_with_no_outer_waters_kJ_per_mol": 3.7}]}, {"species": "[Pb(CH₂N₅)(H₂O)₄]⁺", "spin": "singlet", "coordination_number": 5, "shape": "irregular, and nearest to square pyramidal", "bonds_to_the_centre": [{"donor": "ring N (like atom 2) of CH₂N₅", "B3LYP-D4_lengths_Å": [2.467], "ωB97M-V_bond_orders": [0.38]}, {"donor": "H₂O", "B3LYP-D4_lengths_Å": [2.608, 2.609, 2.622, 2.631], "ωB97M-V_bond_orders": [0.21, 0.22, 0.2, 0.21]}], "ωB97M-V_charges_e": {"Pb": 1.3, "CH₂N₅": -0.63, "H₂O, on average": 0.08}, "most_positive_proton": {"on": "O", "ωB97M-V_charge_e": 0.426, "B3LYP-D4_bond_length_Å": 0.971}, "ωB97M-V_levels_eV": {"highest filled": -8.829, "lowest empty": 0.601}, "ωB97M-V_dipole_D": 10.59, "ωB97M-V_SMD_solvation_energy_kJ_per_mol": -366.7, "CCSD_T1_diagnostic": 0.013, "B3LYP-D4_zero_point_energy_kJ_per_mol": 389.2, "symmetry_number": 4, "searched": {"relaxations by the learned potential": 660, "constitutions ranked by DFT": 96, "forms that DFT began to relax": 15}, "other_forms": [{"form": "[Pb(CH₂N₅)(H₂O)₃]⁺", "spin": "singlet", "shape": "seesaw", "donors": {"ring N (like atom 1) of CH₂N₅": 1, "H₂O": 3}}, {"form": "[Pb(CH₃N₅)(OH)(H₂O)]⁺", "spin": "singlet", "shape": "trigonal pyramidal", "donors": {"ring N (like atom 1) of CH₃N₅": 1, "H₂O": 1, "OH": 1}, "the_ligands'_movable_protons_are_on": {"ring N (like atom 1)": 1}}], "B3LYP-D4_atoms_Å": "Pb 0.000 0.000 0.000; N 0.444 -3.897 4.234; C 0.696 -3.268 3.041; N 0.109 -2.130 2.642; N 0.598 -1.933 1.412; N 1.425 -2.881 1.081; N 1.518 -3.752 2.087; H 0.089 -3.299 4.975; H 1.167 -4.540 4.544; O 2.026 0.805 1.432; O 1.793 -1.463 -1.252; O -1.182 0.249 2.313; O -1.841 -1.802 -0.489; H 2.037 1.772 1.520; H 1.981 0.473 2.344; H 1.420 -1.850 -2.060; H 1.887 -2.215 -0.618; H -2.146 0.192 2.216; H -0.905 -0.608 2.730; H -2.072 -2.328 0.294; H -2.677 -1.396 -0.771", "forms_compared_with_outer_waters": {"about": "Each is from its own search, and as DFT left it. Their free energies are by ωB97M-V and the learned potential's vibrations, and are unsure by about 10 kJ/mol. ", "forms": [{"form": "[Pb(CH₂N₅)(H₂O)₄]⁺", "spin": "singlet", "shape": "square pyramidal", "donors": {"ring N (like atom 2) of CH₂N₅": 1, "H₂O": 4}, "free_energy_kJ_per_mol": 0}, {"form": "[Pb(CH₂N₅)(H₂O)₅]⁺", "spin": "singlet", "shape": "pentagonal pyramidal", "donors": {"ring N (like atom 2) of CH₂N₅": 1, "H₂O": 5}, "free_energy_kJ_per_mol": 8}]}, "its_clusters_with_outer_waters": [{"hydrogen_bonds_given_to_the_outer_waters": 6, "hydrogen_bonds_taken_from_them": 6, "ωB97M-V_charge_on_them_e": 0.12, "B3LYP-D4_bonds_to_the_centre_Å": {"ring N (like atom 2) of CH₂N₅": [2.503], "H₂O": [2.542, 2.625, 2.638, 2.645]}, "ωB97M-V_chemical_potential_less_that_with_no_outer_waters_kJ_per_mol": 6.2}], "the_first_cluster's_B3LYP-D4_atoms_Å": "Pb 0.000 0.000 0.000; N 1.151 -3.881 4.134; C 1.343 -3.127 3.001; N 0.746 -1.949 2.767; N 1.131 -1.634 1.522; N 1.904 -2.551 1.035; N 2.073 -3.516 1.940; H 0.920 -3.342 4.967; H 1.881 -4.570 4.310; O 1.587 1.608 1.164; O 1.990 -1.135 -1.281; O -1.334 -0.033 2.276; O -1.390 -2.219 -0.376; H 1.141 1.846 2.016; H 2.444 1.175 1.410; H 1.695 -1.615 -2.097; H 2.186 -1.850 -0.627; H -2.191 -0.443 2.004; H -0.856 -0.736 2.764; H -1.126 -3.119 -0.039; H -1.502 -2.317 -1.356; O -0.907 -4.717 0.499; H -1.091 -4.815 1.466; H -0.018 -5.109 0.370; O 1.740 -5.675 0.250; H 1.979 -6.561 0.560; H 2.038 -5.043 0.953; O -1.426 -4.976 3.197; H -2.064 -4.246 3.381; H -0.587 -4.697 3.622; O -3.393 -1.498 1.267; H -4.205 -1.194 0.835; H -2.776 -1.798 0.548; O 1.175 -2.704 -3.345; H 1.573 -2.570 -4.219; H 1.520 -3.580 -3.021; O -3.284 -2.971 3.594; H -3.009 -2.329 4.266; H -3.362 -2.448 2.761; O 1.342 -0.007 4.831; H 0.880 -0.258 5.645; H 1.073 -0.683 4.169; O -1.527 -2.398 -3.081; H -0.570 -2.563 -3.267; H -1.991 -3.180 -3.415; O 2.109 -5.068 -2.409; H 3.055 -5.169 -2.596; H 2.017 -5.264 -1.445; O 0.134 2.071 3.447; H -0.598 1.535 3.080; H 0.586 1.431 4.047; O 3.968 0.359 1.635; H 4.237 0.277 0.686; H 4.637 0.929 2.040; O 4.437 0.088 -1.060; H 4.441 0.952 -1.499; H 3.555 -0.304 -1.269"}], "run_times": ["a search by a learned potential (OrbMol-v2, with a cheap continuum), with single points by B3LYP-D4 in C-PCM water in PySCF, 3 runs (3 to 25 atoms): 18 to 259 s each on 8 vCPUs (AMD EPYC).", "relaxation of the likeliest forms by B3LYP-D4 in C-PCM water, in PySCF, 6 runs (13 to 24 atoms): 85 to 702 s each on 8 vCPUs (AMD EPYC, Intel Xeon).", "a search by a learned potential (OrbMol-v2, with a cheap continuum), with single points and forces by B3LYP-D4 in C-PCM water in PySCF (22 atoms): 365 s on 8 vCPUs (AMD EPYC).", "relaxation of the likeliest forms by B3LYP-D4 in C-PCM water, in PySCF, 2 runs (3 to 8 atoms): 17 to 67 s each on 4 vCPUs (AMD EPYC).", "vibrations by B3LYP-D4 in C-PCM water, in PySCF, 5 runs (3 to 13 atoms): 5 to 364 s each on 4 vCPUs (AMD EPYC, Intel Xeon).", "def2-TZVPD single points in PySCF, in four functionals in SMD water, and in ωB97M-V also in C-PCM and a vacuum, 16 runs (3 to 24 atoms): 11 to 907 s each on 4 vCPUs (AMD EPYC, Intel Xeon).", "vibrations by B3LYP-D4 in C-PCM water, in PySCF, 5 runs (15 to 21 atoms): 162 to 498 s each on 16 vCPUs (AMD EPYC, Intel Xeon).", "a search for forms with more bound waters by a learned potential (OrbMol-v2, with a cheap continuum), with single points by B3LYP-D4 in C-PCM water in PySCF, 2 runs (22 to 27 atoms): 85 to 120 s each on 8 vCPUs (AMD EPYC, Intel Xeon).", "a search of outer waters by a learned potential (OrbMol-v2, with a cheap continuum), 11 runs (44 to 60 atoms): 512 to 1,205 s each on 32 vCPUs (AMD EPYC, Intel Xeon).", "relaxation with outer waters by B3LYP-D4 in C-PCM water, in PySCF, 11 runs (44 to 60 atoms): 413 to 1,515 s each on 16 vCPUs (AMD EPYC, Intel Xeon).", "def2-TZVPD single points in PySCF, in three functionals in SMD water, 7 runs (44 to 55 atoms): 645 to 994 s each on 16 vCPUs (AMD EPYC, Intel Xeon).", "def2-TZVPD single points in PySCF, in three functionals in SMD water, 4 runs (57 to 60 atoms): 743 to 1,111 s each on 32 vCPUs (AMD EPYC, Intel Xeon).", "vibrations with outer waters by B3LYP-D4 in C-PCM water, in PySCF, 10 runs (44 to 57 atoms): 1,327 to 2,159 s each on 32 vCPUs (AMD EPYC, Intel Xeon).", "a search by a learned potential (OrbMol-v2, with a cheap continuum), with single points by B3LYP-D4 in C-PCM water in PySCF (27 atoms): 431 s on 16 vCPUs (AMD EPYC).", "a search by a learned potential (OrbMol-v2, with a cheap continuum), with single points and forces by B3LYP-D4 in C-PCM water in PySCF, 2 runs (24 to 27 atoms): 289 to 575 s each on 16 vCPUs (AMD EPYC, Intel Xeon)."]}